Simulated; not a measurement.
{"formula": "YZnIn2", "space_group": "P4/mmm", "property": "relaxed structure and formation energy", "method": {"name": "r²SCAN", "program": "dft", "known_error": "On alloys and other crystals with few anions or none in our tests, it missed measured formation enthalpies by 0.05 eV per atom and volumes by 1.5% on average. Its competing phases and elements may have used any of our builds. Put on one zero, their energies agreed within 0.13 meV per atom in nine of ten, but about one magnetic run in fifty ended in another state."}, "notes": ["A learned potential took the relaxation's first steps, and DFT finished it. No distortion of lower symmetry was looked for, except any that an order of spins or orbitals brings, so the crystal may be unstable against one.", "The hull is built from a list of measured and predicted phases of these elements, in the same method. Most of those were relaxed by a learned potential and then loosely by DFT, which in a few left the potential's cell as it was.", "In our tests the cohesive energies of 22 transition metals missed by 0.4 eV per atom on average, and a compound carries its elements' errors in proportion.", "The states at the Fermi level are averaged over about 0.1 eV.", "The formation energy is relative to hcp Y (ferromagnetic in r²SCAN, unlike the real metal; the moments lower that metal by about 40 meV per Y atom), hcp Zn and tetragonal In.", "Our list of phases has no other structure of this formula, so none was compared."], "structure": {"cell": {"a": 4.469, "c": 4.48}, "sites": [["Y", "1a", 0, 0, 0], ["Zn", "1c", 0.5, 0.5, 0], ["In", "2e", 0, 0.5, 0.5]], "relaxed_in": "r²SCAN", "before_relaxation": {"source": "a calculated one from the Alexandria database", "space_group": "P4/mmm", "cell": {"a": 4.502, "c": 4.513}, "sites": [["Y", "1a", 0, 0, 0], ["Zn", "1c", 0.5, 0.5, 0], ["In", "2e", 0, 0.5, 0.5]]}}, "values": {"formation_energy_eV_per_atom": -0.46, "energy_above_hull_meV_per_atom": 45, "cohesive_energy_eV_per_atom": 3.06, "band_gap_eV": 0.0, "states_at_fermi_level_per_eV_per_atom": 0.29, "unenhanced_sommerfeld_coefficient_mJ_per_K2_per_mol_of_atoms": 0.69, "density_g_per_cm3": 7.13, "volume_Å3_per_atom": 22.36, "magnetic_order": "none", "dimensions_of_bonding": 3, "is_polar": false, "nearest_neighbours_Å": {"In–In": 3.16, "Y–Zn": 3.16}, "neighbours": {"Y": "4 Zn at 3.16 Å and 8 In at 3.16 Å [cuboctahedron]", "Zn": "4 Y at 3.16 Å and 8 In at 3.16 Å [cuboctahedron]", "In": "4 In at 3.16 Å, 4 Y at 3.16 Å and 4 Zn at 3.16 Å [cuboctahedron]"}, "lowest_mixture_of_other_formulas": [{"formula": "YIn3", "space_group": "Pm-3m", "share_of_atoms": 0.536, "formation_energy_eV_per_atom": -0.528, "structure_is_from": "the Materials Project"}, {"formula": "YZnIn", "space_group": "P6_3mc", "share_of_atoms": 0.295, "formation_energy_eV_per_atom": -0.593, "structure_is_by_analogy": true}, {"formula": "Y2Zn17", "space_group": "R-3m", "share_of_atoms": 0.17, "formation_energy_eV_per_atom": -0.283, "structure_is_from": "the Materials Project"}], "energy_above_that_mixture_meV_per_atom": 45}, "notes_on_the_results": {"notes": ["No lower state came from starting with parallel spins."]}, "run_times": {"relaxation_and_ground_state": ["The learned potential PET-MAD, first guess at the structure, which DFT may not use (4 atoms): 12 s on 4 vCPUs (AMD EPYC).", "r²SCAN single point, 4 runs (4 atoms): from 6 s (360 k-points, light settings) to 10 s (5×5×5 k-mesh, spin-polarised) on 4 vCPUs (AMD EPYC), summing to 34 s.", "r²SCAN relaxation (4 atoms, 432 k-points, 5 steps): 12 s on 4 vCPUs (AMD EPYC).", "r²SCAN relaxation (4 atoms, 2,420 k-points, 4 steps): 7 s on 16 vCPUs (AMD EPYC).", "r²SCAN single point with band energies (4 atoms, 490 k-points, bands at 224 k-points): 12 s on 4 vCPUs (AMD EPYC).", "Together these used 6.5 vCPU-minutes."]}}